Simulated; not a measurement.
{"formula": "Sr3CaBr6Cl2", "space_group": "C2/m", "property": "orbital make-up of the electronic states", "method": {"name": "r²SCAN+rVV10, with Löwdin's projections of the states", "program": "our DFT code", "known_error": "In our tests on 61 crystals, our DFT code and VASP agreed within 0.05 eV on a centre and 1 point on a share nine times in ten, but another choice of orbitals often changes a share by 10 to 60% of itself, and typically moves a centre by 0.1 eV, or by 0.3 for an early metal's d and 0.7 for a metal's p."}, "notes": ["Our DFT code projects the states on free atoms' orbitals, made orthogonal by Löwdin's method, and our own script averages over energy, so counts and shares are approximate.", "A shell's centre is the mean energy of the middle 80% of its filled states, over all its element's atoms, and its marks are the means around their 10% and 90% points. Its count includes its share of the bonds, so a formally empty shell has one too.", "Energies are from the valence-band top, and states are counted down to −17 eV. A shell may have gaps between its marks, so its centre is a mean and needn't be a level. Weight in a distant band can pull a mark far out, and the centre too.", "The shares of the highest filled and the lowest empty state are means over any states that are degenerate with them. Those within 0.3 eV can differ, since a flatter band nearby can outweigh that state.", "The rest of the states lies in shells that aren't named, such as most elements' outer s, or in no orbital, as between the atoms. At the lowest empty state it is so large that the named shells are a poor description. Most metals' empty p shells aren't projected on, so their neighbours' counts and shares take in part of that weight.", "The empty d shells of Sr and Ca are projected on for the shares, and not for the counts.", "The d shells of Sr and Ca are wide enough to take in part of the neighbours' states, so their weight in the filled states can be too high.", "These states are calculated without spin–orbit coupling, which would split Br 4p.", "The remaining notes are on the crystal's structure and ground state.", "The gap of a halide in r²SCAN+rVV10 is typically 25 to 35% too narrow, by our tests."], "structure": {"cell": {"a": 14.937, "b": 8.74, "c": 6.344, "beta": 93.5}, "sites": [["Sr", "2a", 0, 0, 0], ["Sr", "4f", 0.25, 0.25, 0.5], ["Ca", "2d", 0, 0.5, 0.5], ["Br", "4i", 0.3461, 0, 0.7518], ["Br", "8j", 0.0847, 0.2583, 0.7543], ["Cl", "4i", 0.1673, 0, 0.2595]], "relaxed_in": "r²SCAN+rVV10", "starting_structure": "a calculated one from the Alexandria database"}, "values": {"filled_shells": {"Br 4p": {"electrons_per_atom": 5.8, "centre_eV": -1.09, "lower_mark_eV": -2.0, "upper_mark_eV": -0.3}, "Cl 3p": {"electrons_per_atom": 5.8, "centre_eV": -1.65, "lower_mark_eV": -2.3, "upper_mark_eV": -0.9}}, "shares_within_0.3_eV_of_the_valence_band_top_percent": {"Br 4p": 94, "Sr 4d": 2, "Cl 3p": 2, "the rest": 1}, "shares_within_0.3_eV_of_the_conduction_band_bottom_percent": {"Sr 4d": 44, "Ca 3d": 27, "Br 4p": 3, "Cl 3p": 1, "the rest": 26}, "shares_of_the_highest_filled_state_percent": {"Br 4p": 94, "Cl 3p": 6, "the rest": 1}, "shares_of_the_lowest_empty_state_percent": {"Sr 4d": 4, "Ca 3d": 2, "Br 4p": 1, "the rest": 94}}, "ground_state": {"method": "r²SCAN+rVV10", "program": "our DFT code", "energy_above_hull_meV_per_atom": 76, "magnetic_order": "none"}, "run_times": {"this_property": ["Our DFT code, r²SCAN+rVV10 single point with density of states, 2 runs (12 atoms, 4×4×4 k-mesh, 576-point k-mesh for the density of states): 39 to 42 s each on 16 vCPUs (Intel Xeon).", "Of these, the runs added for the analysis of the shells (methods run: r²SCAN+rVV10) used 11 vCPU-minutes.", "Of these, the runs added for the analysis of the band edges (methods run: r²SCAN+rVV10) used 10 vCPU-minutes.", "A calculation may also rest on runs that weren't added for it."]}}